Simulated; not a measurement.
{"material": "amorphous Si₈₄Al₁₀P₆ oxide", "nominal_atomic_percent": {"Al": 3.36, "O": 66.44, "P": 2.01, "Si": 28.19}, "how_its_cells_were_made": "The learned potential PET-MAD-S 1.6 cooled 6 melts of about 100 atoms (starting temperature 4300 to 4500 K) at 95 to 99 K/ps, with its pressure corrected to DFT's, to 45% of their starting temperature, and then to 300 K in a few ps. VASP, in r²SCAN+rVV10 without spin, then relaxed each glass's atoms and volume at 0 K. Springs kept the hot anions from pairing. So fast a quench leaves more disorder than a real glass has, and the composition may really crystallise or unmix.", "cell": "Number 4 of 6. One cell's values scatter about the glass's.", "atoms_in_the_cell": {"Al": 4, "O": 67, "P": 2, "Si": 28}, "structure": {"method": "A learned potential's quench, last relaxed in r²SCAN+rVV10 by our DFT code.", "cubic_cell_side_angstrom": 11.116, "positions_angstrom": {"Al": [[2.25, 7.93, 2.2], [2.19, 9.92, 0.28], [3.58, 3.68, 8.53], [10.68, 2.27, 9.45]], "O": [[9.82, 3.53, 5.97], [1.01, 10.1, 6.87], [8.08, 5.09, 7.27], [2.61, 8.13, 0.39], [7.03, 8.09, 1.98], [8.4, 1.5, 1.93], [1.63, 10.63, 4.45], [1.05, 10.09, 10.19], [1.67, 9.7, 2.0], [3.42, 11.09, 0.21], [8.32, 7.41, 4.17], [7.47, 2.57, 6.99], [10.57, 5.4, 4.28], [8.31, 7.6, 8.31], [4.26, 4.71, 5.0], [3.86, 7.27, 9.38], [3.42, 8.04, 3.44], [5.36, 9.83, 1.33], [0.63, 1.49, 6.26], [6.79, 5.59, 0.57], [1.22, 6.67, 2.72], [3.27, 5.04, 7.45], [8.05, 1.02, 4.56], [10.98, 7.92, 11.07], [7.73, 10.14, 8.79], [8.57, 8.58, 10.82], [0.72, 3.36, 10.21], [4.84, 6.99, 1.28], [5.26, 1.49, 1.36], [3.56, 9.38, 5.69], [8.3, 5.45, 9.79], [3.71, 11.08, 2.85], [1.4, 7.68, 9.12], [1.96, 3.62, 1.43], [9.57, 3.26, 8.52], [9.55, 1.59, 10.64], [6.57, 2.8, 3.23], [7.25, 10.16, 6.16], [6.09, 6.42, 8.54], [5.95, 0.69, 7.66], [1.4, 1.17, 2.35], [3.06, 0.56, 6.49], [4.96, 4.21, 1.68], [11.06, 0.81, 8.61], [2.41, 2.49, 8.11], [10.2, 9.14, 8.8], [5.29, 2.3, 5.8], [10.63, 2.84, 1.55], [8.99, 3.38, 3.63], [9.2, 9.83, 4.31], [4.17, 7.01, 5.91], [5.27, 3.05, 8.18], [3.42, 3.77, 10.24], [8.48, 3.81, 0.58], [9.19, 6.21, 0.88], [1.84, 6.02, 5.3], [10.97, 7.86, 4.57], [0.53, 3.15, 3.84], [1.96, 5.71, 10.83], [4.05, 2.55, 3.46], [9.79, 8.4, 2.22], [6.0, 8.28, 10.46], [5.52, 9.06, 8.01], [2.63, 2.9, 5.54], [6.31, 5.95, 3.2], [5.81, 8.33, 4.39], [9.61, 0.03, 6.52]], "P": [[5.98, 2.18, 7.19], [8.22, 5.24, 0.19]], "Si": [[8.67, 8.9, 9.22], [3.31, 5.66, 5.98], [9.6, 7.84, 0.74], [5.33, 7.78, 9.05], [2.31, 10.37, 5.9], [0.68, 6.46, 4.23], [8.54, 10.82, 5.39], [1.98, 4.04, 10.93], [6.85, 7.47, 3.5], [5.79, 8.34, 0.95], [5.21, 2.75, 2.36], [5.64, 5.65, 1.76], [11.09, 0.27, 7.14], [8.02, 2.12, 3.38], [2.47, 7.08, 10.18], [7.67, 6.13, 8.41], [2.09, 10.99, 2.97], [4.09, 3.12, 4.95], [4.22, 8.19, 4.82], [0.35, 8.75, 9.72], [9.3, 2.33, 0.86], [0.92, 2.73, 2.3], [9.61, 8.35, 3.84], [8.8, 3.61, 7.21], [6.59, 10.26, 7.64], [10.3, 3.83, 4.45], [2.14, 1.89, 6.68], [4.47, 0.07, 1.41]]}}, "density": {"method": "The volume that VASP's r²SCAN+rVV10 gave after the learned potential's quench.", "known_error": "It was 4% from the measured density (root mean square) in 45 oxide glasses and dense films.", "g_per_cm3": 2.45}, "thermal_conductivity": {"method": "Calculated by the harmonic theory of Allen and Feldman, in r²SCAN+rVV10 without spin, by our plane-wave PAW DFT code. That relaxed the cell's atoms again at its volume, to 0.003 eV/Å, and found its force constants by perturbation theory, at 500 eV and Γ. They were interpolated to 4×4×4 wavevectors, with the long-ranged forces of the Born charges. A mode's diffusivity sums its couplings to the others by the heat flux, and we gave that sum's delta function a Gaussian's standard deviation of 1.5 meV, which is four spacings of the lower half of the modes. The modes have Bose–Einstein statistics, and the structure is frozen at every temperature. Anharmonicity, the long free paths of sound waves, any electrons' heat and a film's interfaces are left out.", "known_error": "It usually reads low, and it failed its check on films. For about 55 bulk oxide glasses at room temperature, it gave a median 0.8 of the measured value, and 0.65 to 1.1 for eight in ten. About a quarter of those were measured as diffusivities, which we multiplied by our own heat capacities. For 19 oxide and nitride films the median was 0.8 too, but that range was 0.5 to 1.6, and it predicted the changes between one laboratory's films no better than assuming none. In–Zn and In–Ga–Zn oxides read 0.45 to 0.75, and no oxide of Hf or Zr could be checked. Other temperatures are nearly unchecked, and the cold values can be much lower still, as Si₃N₄'s was at 100 K.", "at_300_k_w_per_m_k": 0.957, "along_x_y_and_z_at_300_k_w_per_m_k": [0.974, 1.08, 0.82], "by_temperature_w_per_m_k": {"100 K": 0.466, "150 K": 0.656, "200 K": 0.788, "250 K": 0.884, "300 K": 0.957, "400 K": 1.06, "500 K": 1.12, "600 K": 1.17}}, "dielectric_response": {"method": "Perturbation theory in r²SCAN+rVV10 by our DFT code, on a shifted 2×2×2 mesh, with the ions' part from the harmonic modes at Γ. One soft mode can dominate that part in a cell.", "known_error": "These weren't themselves checked against measurements. In 356 oxide cells both constants were a median 2% above those of a method in VASP, whose static constant erred by about 25% against measured oxides. That one was 1.6 to 1.8 times too high for five of nine films with much La or Zr, and only 0.4 to 0.6 of the four highest measured constants, those of Nb₂O₅, SrTa₂O₆, LaLuO₃ and a bismuth borate.", "electronic_dielectric_constant": 2.29, "static_dielectric_constant": 4.32, "mean_born_charges_e": {"Al": 2.65, "O": -1.62, "P": 3.75, "Si": 3.24}}, "run_times": ["r²SCAN+rVV10 relaxation, perturbation theory with a field and Allen–Feldman sums in our DFT code (101 atoms): 509 s on 16 vCPUs (AMD EPYC)."]}